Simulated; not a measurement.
{"formula": "La2ZnS4", "space_group": "Pnma", "property": "relaxed structure and formation energy", "method": {"name": "r²SCAN+rVV10", "program": "dft"}, "notes": ["A learned potential took the relaxation's first steps, and DFT finished it. No distortion of lower symmetry was looked for, except any that an order of spins or orbitals brings, so the crystal may be unstable against one.", "The hull is built from a list of measured and predicted phases of these elements, in the same method. Most of those were relaxed by a learned potential and then loosely by DFT, which in a few left the potential's cell as it was.", "A label such as La1 counts that element's sites, in the structure's order.", "Our list of phases has no other structure of this formula, so none was compared.", "The gap in r²SCAN+rVV10 is typically 20 to 30% too narrow, by our tests."], "values": {"formation_energy_eV_per_atom": -1.997, "energy_above_hull_meV_per_atom": 95, "cohesive_energy_eV_per_atom": 5.2, "band_gap_eV": 3.01, "gap_is_direct": false, "least_direct_gap_eV": 3.02, "density_g_per_cm3": 4.11, "volume_Å3_per_atom": 27.21, "magnetic_order": "none", "dimensions_of_bonding": 3, "is_polar": false, "nearest_neighbours_Å": {"Zn–S": 2.29, "La–S": 2.85}, "neighbours": {"La1": "6 S (2 at 2.85 and 4 at 2.89 Å) [LaS₆ octahedron, angles 82 to 98°]", "La2": "6 S (1 at 2.85 and 5 at 2.91 Å) [LaS₆ octahedron, angles 80 to 108°]", "Zn": "4 S (1 at 2.29, 2 at 2.36 and 1 at 2.38 Å) [ZnS₄ tetrahedron, angles 104 to 116°]", "S1": "1 Zn at 2.38 Å and 3 La at 2.85 Å", "S2": "1 Zn at 2.29 Å and 3 La (2 at 2.89 and 1 at 2.91 Å)", "S3": "1 Zn at 2.36 Å and 3 La (1 at 2.89 and 2 at 2.91 Å)"}, "shortest_distances_of_other_pairs_Å": {"La–Zn": 3.61}, "lowest_mixture_of_other_formulas": [{"formula": "La2S3", "space_group": "Pnma", "share_of_atoms": 0.714, "formation_energy_eV_per_atom": -2.538, "structure_is_from": "the Materials Project"}, {"formula": "ZnS", "space_group": "F-43m", "share_of_atoms": 0.286, "formation_energy_eV_per_atom": -0.973, "structure_is_from": "the Materials Project"}], "energy_above_that_mixture_meV_per_atom": 95}, "structure": {"cell": {"a": 14.112, "b": 8.438, "c": 6.4}, "sites": [["La", "4a", 0, 0, 0], ["La", "4c", 0.229, 0.25, 0.4829], ["Zn", "4c", 0.4051, 0.25, 0.9066], ["S", "4c", 0.0616, 0.25, 0.7329], ["S", "4c", 0.4101, 0.25, 0.2645], ["S", "8d", 0.1693, 0.5291, 0.2515]], "relaxed_in": "r²SCAN+rVV10", "before_relaxation": {"source": "a guess, made by putting other elements into another crystal's structure, and relaxing or resizing it with learned potentials", "space_group": "Pnma", "cell": {"a": 14.221, "b": 8.467, "c": 6.44}, "sites": [["La", "4a", 0, 0, 0], ["La", "4c", 0.2281, 0.25, 0.4866], ["Zn", "4c", 0.405, 0.25, 0.9089], ["S", "4c", 0.0607, 0.25, 0.7323], ["S", "4c", 0.4088, 0.25, 0.2676], ["S", "8d", 0.1687, 0.5287, 0.2524]]}}, "notes_on_the_results": {"notes": ["Through its 6 S, La1 shares edges with 4 La and 2 Zn, and corners with 4 La (La–S–La 117 to 126°) and 2 Zn. Through its 6 S, La2 shares edges with 2 La and 1 Zn, and corners with 8 La (La–S–La 117 to 133°) and 4 Zn. Through its 4 S, Zn shares edges with 3 La, and corners with 6 La.", "The formation energy is relative to double hcp La, hcp Zn and orthorhombic S₈.", "The relaxed crystal is itself among the listed phases, one built by analogy with a form of Y₂ZnS₄.", "No moments survive from a start with parallel spins.", "The band gap is indirect, from Γ to a point near k = (0, 0, 0.46). The least direct gap lies at Γ. Here k is in the reciprocal axes of the conventional cell."], "on_the_method": {"known_error": "On compounds with a large volume per atom in our tests, it missed measured formation enthalpies by 0.06 eV per atom and volumes by 1.7% on average. Its competing phases and elements may have used any of our builds. Put on one zero, their energies agreed within 0.13 meV per atom in nine of ten, but about one magnetic run in fifty ended in another state."}}, "run_times": {"relaxation_and_ground_state": ["The learned potential PET-MAD, first guess at the structure, which DFT may not use (28 atoms): 16 s on 4 vCPUs (AMD EPYC).", "r²SCAN+rVV10 single point, 2 runs (28 atoms): 13 s (12 k-points, spin-polarised) and 14 s (48 k-points) on 16 vCPUs (AMD EPYC).", "r²SCAN+rVV10 relaxation (28 atoms, 12 k-points, 5 steps): 15 s on 16 vCPUs (AMD EPYC).", "r²SCAN+rVV10 single point with band energies, 3 runs (28 atoms, 18 k-points): from 13 s (bands at 12 k-points) to 42 s (bands at 80 k-points) on 16 vCPUs (AMD EPYC), summing to 78 s.", "Together these used 33 vCPU-minutes."]}}